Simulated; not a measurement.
{"material": "amorphous Si₅₄La₂₈P₁₈ oxide", "family": "silicate glasses and oxynitrides", "design": {"base": "Si", "second": "La", "second_percent": 28, "third": "P", "third_percent": 18, "fourth": null, "fourth_percent": 0, "nitrogen": 0}, "nominal_atomic_percent": {"La": 9.49, "O": 66.1, "P": 6.1, "Si": 18.31}, "method": "One cell of this glass, which learned potentials quenched from the melt and DFT then relaxed. One cell's values scatter about the glass's. Springs kept the hot anions from pairing. So fast a quench leaves more disorder than a real glass has, and the composition may really crystallise or unmix. VASP then calculated the cells in r²SCAN+rVV10 at one k-point, without spin. A cell counts as relaxed if no force is over 0.15 eV/Å. A learned potential proposes how the ions follow a strain or a field, and directions in which it slides are pinned. That can leave one cell's modulus a fifth too high. The moduli are Voigt's averages, an upper bound. Neighbours are counted within 1.32 times the cation's usual distance to its three nearest anions, and their means are over the cations. The mean bond length averages each kind of bond's median. The formation energy is from the elements' crystals and molecules, whose runs had their own cutoff and k-meshes, with no correction. The electrons' responses are plain r²SCAN's. The spectrum is of independent electrons on a finer mesh, with the empty bands raised by HSE06's shift. Tauc's line is fitted where α is 30,000 to 200,000 per cm, and no gap is given where it ends well below the cells' lowest transitions. The index is at 633 nm, from ε∞ in a finite field, with that spectrum's dispersion.", "check_against_measurements": {"summary": "Against measurements on dense films and bulk glasses of oxides and oxynitrides, this method's mean error, and its root-mean-square error in a change, were: density 1% low and 5% (45 cases); Young's modulus 18% low and 21% (29 cases); index 1% high and 3% (34 cases); dielectric constant κ 3% low and 37% (76 cases); Tauc gap 13% low and 23% (31 cases, and 1 with no value). Over amorphous materials of all sorts, they were 1% high and 2% for 50 bond lengths, and 1% high and 13% for 53 coordination numbers. No formation energy or thermal conductivity was compared.", "properties": {"density": {"bar": "met", "least_change_taken_as_resolved": "12%"}, "Young's modulus": {"bar": "missed, with an error in a change of 21% (23% among films), against a bar of 11% and 64% for predicting no change", "least_change_taken_as_resolved": "26%"}, "refractive index": {"bar": "missed, with an error in a change of 4.1% among films, against a bar of 3.5% and 19% for predicting no change", "least_change_taken_as_resolved": "7%"}, "dielectric constant κ": {"bar": "missed, with an error in a change of 37% (45% among films), against a bar of 15% and 90% for predicting no change", "least_change_taken_as_resolved": "57%"}, "Tauc gap": {"bar": "missed, with an error in a change of 23%, against a bar of 9% and 39% for predicting no change", "least_change_taken_as_resolved": "26%"}, "mean bond length": {"bar": "missed, with an error in a change of 2.7% among films, against a bar of 2% and 22% for predicting no change", "least_change_taken_as_resolved": "4%"}, "mean coordination number": {"bar": "missed, with an error in a change of 13% (15% among films), against a bar of 10% and 69% for predicting no change", "least_change_taken_as_resolved": "17%"}}}, "atoms_in_the_cell": {"La": 10, "O": 68, "P": 6, "Si": 19}, "density_g_per_cm3": 3.608, "youngs_modulus_gpa": 57.164, "mean_coordination": 4.857, "mean_bond_length_angstrom": 1.978, "formation_energy_ev_per_atom": -3.135, "static_dielectric_constant": 9.149, "refractive_index": 1.651, "tauc_gap_ev": 6.502, "bulk_modulus_gpa": 47.178, "shear_modulus_gpa": 22.019, "electronic_dielectric_constant": 2.69, "hse06_gap_between_levels_at_gamma_ev": 6.356, "failures": [], "structure_from_the_learned_potential": {"cubic_cell_side_angstrom": 11.317, "positions_angstrom": {"La": [[4.235, 8.525, 0.349], [6.763, 0.057, 11.246], [10.167, 1.009, 8.356], [10.811, 1.713, 0.91], [1.515, 9.353, 3.083], [7.978, 0.055, 5.145], [9.371, 4.004, 3.947], [1.129, 8.214, 8.903], [8.129, 8.216, 8.194], [2.503, 2.859, 6.252]], "O": [[3.3, 9.028, 9.551], [4.632, 11.123, 3.136], [6.476, 3.764, 7.233], [6.568, 1.815, 1.528], [8.943, 2.456, 2.177], [0.095, 3.643, 2.104], [10.973, 5.03, 8.84], [4.622, 10.885, 0.588], [11.208, 2.679, 9.937], [8.491, 3.311, 8.882], [4.809, 4.032, 1.197], [1.64, 8.33, 0.55], [2.012, 3.861, 0.334], [2.886, 4.997, 6.016], [2.12, 7.278, 7.223], [0.875, 2.381, 4.521], [9.136, 4.524, 11.268], [10.178, 7.547, 7.222], [4.172, 4.616, 10.145], [8.553, 10.542, 9.518], [5.406, 10.86, 5.412], [0.552, 0.08, 5.408], [4.726, 2.088, 10.537], [7.102, 9.31, 6.411], [3.766, 1.37, 4.914], [9.647, 5.949, 2.191], [6.4, 1.667, 8.759], [6.545, 9.016, 0.852], [8.028, 0.132, 2.605], [7.137, 6.189, 7.581], [3.756, 1.847, 1.934], [2.795, 7.23, 4.621], [1.475, 5.957, 1.835], [11.313, 0.48, 3.014], [9.608, 7.013, 4.618], [8.333, 8.198, 2.629], [3.807, 2.063, 7.95], [9.668, 10.536, 6.564], [8.443, 4.661, 6.022], [5.062, 3.633, 3.742], [9.895, 1.548, 4.803], [3.029, 10.24, 4.841], [2.687, 3.955, 2.884], [8.236, 1.583, 6.994], [7.347, 2.085, 4.002], [10.739, 11.051, 10.594], [6.051, 5.403, 5.488], [10.139, 8.681, 9.796], [5.0, 6.202, 3.287], [8.663, 1.86, 10.921], [2.299, 10.991, 1.719], [5.954, 8.916, 9.498], [5.239, 8.255, 4.84], [8.396, 7.113, 0.205], [10.956, 8.195, 2.595], [9.006, 9.693, 0.507], [6.704, 3.842, 10.687], [0.568, 10.27, 7.785], [1.905, 3.956, 9.035], [2.107, 6.216, 10.563], [4.54, 9.205, 7.241], [4.753, 11.166, 9.123], [3.735, 8.369, 2.584], [0.267, 2.85, 7.545], [0.133, 8.838, 5.398], [10.96, 6.491, 0.008], [7.4, 4.903, 3.284], [0.551, 6.199, 5.459]], "P": [[11.316, 1.166, 4.381], [7.667, 1.635, 2.567], [7.101, 5.065, 6.577], [0.32, 3.713, 8.844], [9.68, 9.972, 10.428], [4.09, 11.27, 4.592]], "Si": [[5.146, 3.61, 11.004], [2.569, 4.659, 10.344], [4.782, 1.46, 8.994], [5.943, 5.004, 3.876], [2.155, 6.392, 5.892], [5.551, 9.294, 6.006], [9.686, 7.389, 3.04], [1.512, 4.325, 1.853], [9.527, 5.967, 0.544], [7.399, 2.595, 7.893], [7.993, 8.455, 1.076], [3.772, 0.253, 1.775], [11.224, 10.176, 6.33], [4.204, 7.497, 3.847], [4.64, 9.554, 8.816], [10.756, 7.344, 5.757], [1.153, 6.827, 0.513], [4.121, 3.305, 2.477], [8.253, 3.373, 10.517]]}}, "structure_relaxed_by_dft": {"cubic_cell_side_angstrom": 11.373, "positions_angstrom": {"La": [[4.088, 8.9, 0.532], [6.914, 0.135, 0.034], [10.197, 0.961, 8.342], [10.779, 1.927, 0.841], [1.525, 9.401, 3.279], [8.065, 0.08, 5.119], [9.405, 4.103, 3.976], [1.257, 8.445, 8.963], [8.156, 8.135, 8.314], [2.588, 2.811, 6.453]], "O": [[3.45, 9.055, 9.616], [4.776, 11.335, 3.267], [6.474, 3.732, 7.178], [6.557, 1.949, 1.61], [8.944, 2.603, 2.183], [0.068, 3.751, 2.231], [10.94, 4.992, 8.779], [4.791, 11.152, 0.709], [11.149, 2.671, 9.905], [8.445, 3.341, 8.889], [4.75, 4.012, 1.17], [1.598, 8.367, 0.339], [1.881, 3.869, 0.341], [2.863, 4.97, 6.193], [2.066, 7.295, 7.331], [1.137, 2.172, 4.652], [9.131, 4.585, 11.259], [10.118, 7.504, 7.233], [4.073, 4.495, 10.16], [8.617, 10.629, 9.545], [5.565, 10.856, 5.468], [0.467, 11.169, 5.032], [4.836, 2.029, 10.626], [7.229, 9.251, 6.436], [4.028, 1.418, 5.183], [9.676, 6.02, 2.14], [6.385, 1.668, 8.708], [6.532, 9.097, 0.87], [8.086, 0.256, 2.54], [7.109, 6.148, 7.63], [3.594, 1.887, 2.077], [2.809, 7.203, 4.768], [1.436, 6.054, 1.754], [0.159, 0.701, 2.796], [9.692, 6.988, 4.578], [8.392, 8.257, 2.596], [3.672, 1.754, 8.18], [9.741, 10.639, 6.516], [8.448, 4.695, 6.035], [5.073, 3.652, 3.734], [10.084, 1.575, 4.69], [3.132, 10.409, 4.912], [2.687, 4.115, 2.876], [8.288, 1.594, 6.98], [7.436, 2.132, 4.057], [10.745, 11.18, 10.693], [6.06, 5.419, 5.5], [10.268, 8.814, 9.832], [4.985, 6.211, 3.333], [8.602, 1.951, 10.989], [2.585, 10.773, 1.778], [6.132, 8.762, 9.459], [5.252, 8.264, 4.903], [8.389, 7.176, 0.157], [11.03, 8.283, 2.635], [9.005, 9.742, 0.46], [6.662, 3.937, 10.703], [0.608, 10.45, 7.682], [1.814, 3.893, 9.063], [2.025, 6.174, 10.521], [4.651, 9.277, 7.299], [5.023, 11.089, 9.342], [3.668, 8.357, 2.713], [0.23, 2.802, 7.528], [0.122, 8.775, 5.488], [10.954, 6.53, 11.309], [7.414, 4.942, 3.286], [0.536, 6.161, 5.55]], "P": [[0.114, 1.154, 4.254], [7.696, 1.759, 2.59], [7.097, 5.066, 6.592], [0.235, 3.69, 8.811], [9.73, 10.067, 10.472], [4.248, 0.018, 4.736]], "Si": [[5.122, 3.591, 11.038], [2.475, 4.613, 10.37], [4.835, 1.319, 9.118], [5.957, 5.024, 3.889], [2.13, 6.364, 6.026], [5.673, 9.283, 6.059], [9.751, 7.444, 3.012], [1.471, 4.425, 1.872], [9.526, 6.028, 0.498], [7.402, 2.588, 7.873], [7.982, 8.51, 1.049], [3.884, 0.322, 1.915], [11.27, 10.208, 6.26], [4.194, 7.477, 3.952], [4.833, 9.501, 8.893], [10.769, 7.293, 5.808], [1.11, 6.857, 0.389], [4.079, 3.368, 2.5], [8.204, 3.45, 10.517]]}}, "run_times": ["melt and quench on the learned potential PET-MAD-S 1.6 (with VASP's single points, to correct its pressure), 6 runs (100 to 103 atoms): 8,355 to 10,329 s each on 4 vCPUs (AMD EPYC).", "r²SCAN+rVV10 relaxation in VASP, 6 runs (100 to 103 atoms): 371 to 2,087 s each on 16 vCPUs (AMD EPYC, Intel Xeon).", "r²SCAN response to a field in VASP, 4 runs (100 to 103 atoms): 1,407 to 3,422 s each on 16 vCPUs (AMD EPYC, Intel Xeon).", "r²SCAN response to a field in VASP (again, by damped steps, as the Born charges had missed their sum rule), 2 runs (100 to 103 atoms): 2,242 to 2,779 s each on 16 vCPUs (AMD EPYC).", "r²SCAN+rVV10 force constants in VASP, 4 runs (100 to 103 atoms): 623 to 919 s each on 16 vCPUs (AMD EPYC).", "r²SCAN+rVV10 elastic constants in VASP, with no result: 1,424 s on 16 vCPUs (AMD EPYC).", "HSE06 levels in VASP, 4 runs (100 to 103 atoms): 280 to 400 s each on 16 vCPUs (AMD EPYC, Intel Xeon).", "r²SCAN optical spectrum in VASP, 4 runs (100 to 103 atoms): 727 to 983 s each on 16 vCPUs (AMD EPYC, Intel Xeon).", "r²SCAN+rVV10 elastic constants in VASP, 5 runs (101 to 103 atoms): 1,100 to 1,972 s each on 16 vCPUs (AMD EPYC, Intel Xeon)."]}